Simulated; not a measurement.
{"material": "WC on Si(111)", "family": "metallic compounds on silicon and germanium", "design": {"semiconductor": "Si", "face": "(111)", "contact": "WC"}, "name": "WC on Si(111)", "semiconductor": "Si", "semiconductor_face": "(111)", "contact": "WC", "contact_structure": "WC type", "contact_space_group": "P-6m2", "spin": "none, so any magnetic order is left out", "terminating_element": null, "segregated_element": null, "method": "Periodic cells of alternating semiconductor and contact, each with two interfaces and its own orientation of the contact, which takes the strain. The learned potential PET-MAD chose each cell's endings and arrangement. Our DFT code then relaxed all but the semiconductor's middle in r²SCAN (PAW, 480 eV). A barrier joins r²SCAN's Fermi level to the bulk's HSE06 band edges through the electrostatic potential in that middle, with spin–orbit coupling in the valence edge. It and the interface energy are means of the cell's two interfaces. The interface energy is against the bulk semiconductor and the strained contact, whose strain energy is the learned potential's, at the chemical potentials given, and against the pure element for any added atoms. A relaxation has settled once its forces are under 0.12 eV/Å and the next step promises under 0.03 eV, or once they are under 0.35 eV/Å and two steps have gained under 0.03 eV.", "check_against_measurements": {"summary": "This method failed its comparison with measurements on such contacts. Against published barriers of 12 compound contacts on Si and Ge, half of them sputtered nitrides and most with one reading, it was 0.30 eV off (root mean square). The difference between two contacts was 0.36 eV off, which is worse than the 0.26 eV of predicting none, and had the right sign in only 7 of 18 pairs that differ by 0.2 eV or more. Three of the nitrides, including the worst miss, had an amorphous layer at the interface, which the calculation lacks, but it fails without them too. SiGe and interface energies are unchecked. So these values are this method's, and aren't known to be a real contact's.", "properties": {}}, "notes": ["every interface is clean and at 0 K; the search lets the outer 3 to 4 Å of each crystal mix, which for a reactive metal can take up most or all of the contact, as that may be only 11 Å thick", "the search is short and can miss the lowest arrangement, and the barriers have no image lowering or band bending", "the k-mesh is shifted to leave out the zone's centre, so states at a band's very edge aren't sampled; a negative barrier means that the Fermi level lies in the band, and its size is rough", "VASP supplied the band edges' small steps from the k-mesh to the true extrema, and the spin–orbit shift"], "electron_barrier_eV": 0.75, "hole_barrier_eV": 0.37, "hse06_band_gap_eV": 1.12, "interface_energy_J_per_m2": 2.45, "values_are": "means over the cells", "cells_without_a_result": 0, "barrier_standard_error_eV": 0.1, "barrier_standard_error_is": "from the 0.14 eV by which such a contact's cells usually scatter", "chemical_potentials_against_the_elements_eV": {"Si": 0.0, "W": -0.23, "C": -0.23}, "cells": [{"contact_face": "(0001)", "contact_strains_percent": [0.9, 0.9], "area_angstrom2": 89.7, "formula": "C48Si108W60", "electron_barrier_eV": 0.77, "hole_barrier_eV": 0.35, "interface_energy_J_per_m2": 2.46, "k_mesh": [4, 4, 1], "largest_force_eV_per_angstrom": 0.084, "relaxation_settled": true, "thickest_mixed_layer_angstrom": 0.0, "contact_atoms": 108, "contact_atoms_over_3.6_angstrom_from_the_semiconductors": 60, "structure_from_the_learned_potential": {"lattice_angstrom": [[-1.923, 9.993, 0.0], [-7.693, -6.662, 0.0], [-1.936, -1.112, 36.352]], "species": ["W", "W", "W", "W", "W", "W", "W", "W", "W", "W", "W", "W", "C", "C", "C", "C", "C", "C", "C", "C", "C", "C", "C", "C", "W", "W", "W", "W", "W", "W", "W", "W", "W", "W", "W", "W", "Si", "Si", "Si", "Si", "Si", "Si", "Si", "Si", "Si", "Si", "Si", "Si", "Si", "Si", "Si", "Si", "Si", "Si", "Si", "Si", "Si", "Si", "Si", "Si", "Si", "Si", "Si", "Si", "Si", "Si", "Si", "Si", "Si", "Si", "Si", "Si", "Si", "Si", "Si", "Si", "Si", "Si", "Si", "Si", "Si", "Si", "Si", "Si", "Si", "Si", "Si", "Si", "Si", "Si", "Si", "Si", "Si", "Si", "Si", "Si", "Si", "Si", "Si", "Si", "Si", "Si", "Si", "Si", "Si", "Si", "Si", "Si", "Si", "Si", "Si", "Si", "Si", "Si", "Si", "Si", "Si", "Si", "Si", "Si", "Si", "Si", "Si", "Si", "Si", "Si", "Si", "Si", "Si", "Si", "Si", "Si", "Si", "Si", "Si", "Si", "Si", "Si", "Si", "Si", "Si", "Si", "Si", "Si", "W", "W", "W", "W", "W", "W", "W", "W", "W", "W", "W", "W", "C", "C", "C", "C", "C", "C", "C", "C", "C", "C", "C", "C", "W", "W", "W", "W", "W", "W", "W", "W", "W", "W", "W", "W", "C", "C", "C", "C", "C", "C", "C", "C", "C", "C", "C", "C", "W", "W", "W", "W", "W", "W", "W", "W", "W", "W", "W", "W", "C", "C", "C", "C", "C", "C", "C", "C", "C", "C", "C", "C"], "cartesian_positions_angstrom": [[-5.428, 3.901, -15.352], [-5.435, -3.867, -15.352], [-4.466, 6.686, -15.352], [-8.313, 3.342, -15.33], [-4.477, -1.089, -15.331], [-2.54, 4.467, -15.332], [-3.508, 1.684, -15.341], [-0.623, 2.241, -15.34], [-1.583, -0.536, -15.339], [-6.394, 1.123, -15.307], [-7.358, -1.642, -15.307], [-1.578, 7.238, -15.307], [-5.75, 5.573, -13.97], [-3.816, 3.357, -13.944], [-6.714, -4.988, -13.942], [-2.876, -1.637, -13.942], [-5.769, -2.202, -13.92], [-6.701, 2.784, -13.918], [-2.86, 6.145, -13.919], [-1.904, 1.131, -13.942], [-4.794, 0.567, -13.908], [-0.949, 3.915, -13.908], [-1.895, 8.905, -13.905], [-7.675, 0.021, -13.858], [-5.408, 3.922, -12.547], [-5.428, -3.887, -12.549], [-4.491, 6.693, -12.548], [-4.465, -1.124, -12.482], [-8.286, 3.376, -12.481], [-2.578, 4.476, -12.484], [-3.487, 1.685, -12.518], [-0.633, 2.226, -12.514], [-1.593, -0.515, -12.512], [-6.354, 1.13, -12.407], [-7.375, -1.674, -12.41], [-1.598, 7.272, -12.408], [-1.899, 1.144, -10.56], [-5.746, 5.579, -10.591], [-4.594, 0.512, -10.569], [-1.093, 3.78, -10.572], [-1.935, 9.103, -10.57], [-5.726, -2.414, -10.567], [-6.53, 2.935, -10.563], [-3.064, 6.218, -10.567], [-6.678, -4.932, -10.573], [-3.853, 3.352, -10.575], [-2.844, -1.677, -10.574], [-7.669, 0.025, -10.529], [-3.914, 0.049, -8.323], [-1.84, 3.371, -8.338], [-9.614, 3.245, -8.325], [-5.763, -3.25, -8.32], [-5.835, 3.298, -8.306], [-3.776, 6.62, -8.319], [-1.917, 1.112, -7.61], [-7.689, 0.002, -8.186], [-3.804, -2.2, -7.515], [-7.728, 4.467, -7.513], [-3.84, 4.396, -7.516], [-7.662, -2.209, -7.412], [-5.791, 1.129, -7.409], [-1.925, 7.742, -7.41], [-7.693, -2.221, -5.104], [-1.923, 7.773, -5.104], [-5.77, 1.11, -5.104], [-7.693, 4.442, -5.104], [-1.923, 1.11, -5.104], [-3.846, 4.442, -5.104], [-3.846, -2.221, -5.104], [-5.77, -1.11, -4.318], [-7.693, 2.221, -4.318], [-3.846, 2.221, -4.318], [-5.77, 5.552, -4.318], [-7.693, -4.442, -4.318], [-1.923, 5.552, -4.318], [-1.923, -1.11, -4.318], [-5.77, -1.11, -1.963], [-7.693, 2.221, -1.963], [-3.846, 2.221, -1.963], [-5.77, 5.552, -1.963], [-7.693, -4.442, -1.963], [-1.923, 5.552, -1.963], [-1.923, -1.11, -1.963], [-3.846, 0.0, -1.178], [-5.77, 3.331, -1.178], [-1.923, 3.331, -1.178], [-3.846, 6.662, -1.178], [-5.77, -3.331, -1.178], [-7.693, 0.0, -1.178], [-1.923, 9.993, -1.178], [-3.846, 0.0, 1.178], [-5.77, 3.331, 1.178], [-1.923, 3.331, 1.178], [-3.846, 6.662, 1.178], [-5.77, -3.331, 1.178], [-7.693, 0.0, 1.178], [-1.923, 9.993, 1.178], [-1.923, 1.11, 1.963], [-3.846, 4.442, 1.963], [-7.693, -2.221, 1.963], [-1.923, 7.773, 1.963], [-3.846, -2.221, 1.963], [-5.77, 1.11, 1.963], [-7.693, 4.442, 1.963], [-1.923, 1.11, 4.318], [-3.846, 4.442, 4.318], [-7.693, -2.221, 4.318], [-1.923, 7.773, 4.318], [-3.846, -2.221, 4.318], [-5.77, 1.11, 4.318], [-7.693, 4.442, 4.318], [-7.693, -4.442, 5.104], [-1.923, 5.552, 5.104], [-5.77, -1.11, 5.104], [-7.693, 2.221, 5.104], [-1.923, -1.11, 5.104], [-3.846, 2.221, 5.104], [-5.77, 5.552, 5.104], [-3.919, 2.21, 7.418], [-5.736, -1.164, 7.42], [-1.908, -1.052, 7.422], [-7.706, -4.41, 7.494], [-5.746, 5.541, 7.496], [-7.726, 2.197, 7.497], [-3.855, -0.001, 8.18], [-2.02, 3.268, 8.291], [-3.863, 6.767, 8.302], [-7.601, -0.049, 8.294], [-0.03, 0.056, 8.339], [-5.816, 3.284, 8.336], [-5.719, -3.344, 8.343], [-1.929, 5.551, 7.622], [-7.685, 4.458, 10.504], [-3.847, 0.014, 10.524], [-4.662, 4.961, 10.542], [-8.778, 1.593, 10.539], [-7.707, -3.182, 10.541], [-4.945, -2.916, 10.559], [-5.824, 2.43, 10.559], [-0.752, 0.534, 10.561], [-3.799, 7.55, 10.563], [-6.959, -0.461, 10.56], [-2.689, 2.943, 10.561], [-1.926, 5.568, 10.599], [-3.534, -1.682, 12.392], [-5.469, 0.595, 12.39], [-2.527, 1.131, 12.392], [-4.452, 3.342, 12.478], [-2.58, 8.876, 12.48], [-6.42, -2.18, 12.477], [-7.405, 2.794, 12.462], [-6.392, 5.533, 12.464], [-7.344, -4.953, 12.468], [-3.515, 6.088, 12.547], [-1.571, 3.925, 12.544], [-8.366, 0.025, 12.543], [-3.843, 0.015, 13.848], [-5.769, 2.233, 13.887], [-0.958, 0.576, 13.89], [-4.799, -2.762, 13.889], [-7.688, 4.456, 13.898], [-2.87, 2.777, 13.913], [-3.86, 7.787, 13.915], [-6.719, -0.524, 13.913], [-8.667, 1.693, 13.926], [-4.806, 4.99, 13.927], [-7.67, -3.306, 13.927], [-1.919, 5.567, 13.969], [-5.439, 0.571, 15.294], [-3.525, -1.647, 15.295], [-2.562, 1.12, 15.295], [-2.568, 8.902, 15.319], [-4.483, 3.335, 15.318], [-6.397, -2.201, 15.318], [-7.369, 2.791, 15.314], [-6.406, 5.565, 15.314], [-7.366, -4.981, 15.315], [-3.527, 6.121, 15.344], [-1.594, 3.896, 15.344], [-8.327, 0.02, 15.344], [-4.799, -2.757, 16.736], [-5.763, 2.233, 16.736], [-6.721, -0.536, 16.747], [-7.683, -3.314, 16.752], [-0.96, 0.572, 16.737], [-7.687, 4.457, 16.738], [-8.652, 1.684, 16.752], [-1.918, 5.568, 16.77], [-2.879, 2.786, 16.747], [-3.841, 0.016, 16.725], [-3.846, 7.791, 16.748], [-4.803, 5.009, 16.752], [-6.405, -2.202, 18.169], [-7.366, 2.79, 18.163], [-8.328, 0.016, 18.181], [-1.598, 3.903, 18.181], [-2.56, 1.125, 18.161], [-7.368, -4.98, 18.164], [-2.561, 8.898, 18.169], [-3.52, 6.124, 18.182], [-4.48, 3.346, 18.169], [-5.442, 0.571, 18.161], [-3.521, -1.648, 18.161], [-6.404, 5.569, 18.164], [-4.804, -2.755, 19.584], [-5.76, 2.238, 19.584], [-6.728, -0.537, 19.598], [-7.691, -3.31, 19.596], [-0.958, 0.57, 19.584], [-7.687, 4.459, 19.576], [-8.649, 1.678, 19.596], [-1.917, 5.569, 19.618], [-2.877, 2.795, 19.598], [-3.84, 0.017, 19.583], [-3.84, 7.788, 19.599], [-4.797, 5.016, 19.596]]}, "structure_relaxed_in_r2scan": {"lattice_angstrom": [[-1.923, 9.993, 0.0], [-7.693, -6.662, 0.0], [-1.94, -1.101, 36.517]], "species": ["W", "W", "W", "W", "W", "W", "W", "W", "W", "W", "W", "W", "C", "C", "C", "C", "C", "C", "C", "C", "C", "C", "C", "C", "W", "W", "W", "W", "W", "W", "W", "W", "W", "W", "W", "W", "Si", "Si", "Si", "Si", "Si", "Si", "Si", "Si", "Si", "Si", "Si", "Si", "Si", "Si", "Si", "Si", "Si", "Si", "Si", "Si", "Si", "Si", "Si", "Si", "Si", "Si", "Si", "Si", "Si", "Si", "Si", "Si", "Si", "Si", "Si", "Si", "Si", "Si", "Si", "Si", "Si", "Si", "Si", "Si", "Si", "Si", "Si", "Si", "Si", "Si", "Si", "Si", "Si", "Si", "Si", "Si", "Si", "Si", "Si", "Si", "Si", "Si", "Si", "Si", "Si", "Si", "Si", "Si", "Si", "Si", "Si", "Si", "Si", "Si", "Si", "Si", "Si", "Si", "Si", "Si", "Si", "Si", "Si", "Si", "Si", "Si", "Si", "Si", "Si", "Si", "Si", "Si", "Si", "Si", "Si", "Si", "Si", "Si", "Si", "Si", "Si", "Si", "Si", "Si", "Si", "Si", "Si", "Si", "W", "W", "W", "W", "W", "W", "W", "W", "W", "W", "W", "W", "C", "C", "C", "C", "C", "C", "C", "C", "C", "C", "C", "C", "W", "W", "W", "W", "W", "W", "W", "W", "W", "W", "W", "W", "C", "C", "C", "C", "C", "C", "C", "C", "C", "C", "C", "C", "W", "W", "W", "W", "W", "W", "W", "W", "W", "W", "W", "W", "C", "C", "C", "C", "C", "C", "C", "C", "C", "C", "C", "C"], "cartesian_positions_angstrom": [[-5.432, 3.872, -15.482], [-5.438, -3.896, -15.483], [-4.469, 6.655, -15.482], [-8.314, 3.313, -15.453], [-4.476, -1.119, -15.443], [-2.544, 4.437, -15.454], [-3.51, 1.658, -15.466], [-0.623, 2.211, -15.468], [-1.587, -0.565, -15.47], [-6.391, 1.094, -15.406], [-7.359, -1.674, -15.408], [-1.581, 7.208, -15.41], [-5.759, 5.543, -14.098], [-3.821, 3.332, -14.05], [-6.715, -5.03, -14.054], [-2.876, -1.669, -14.049], [-5.764, -2.228, -13.999], [-6.71, 2.745, -14.003], [-2.865, 6.108, -14.013], [-1.911, 1.112, -14.058], [-4.787, 0.541, -13.975], [-0.944, 3.878, -13.988], [-1.906, 8.871, -13.989], [-7.676, -0.011, -13.896], [-5.42, 3.909, -12.706], [-5.42, -3.942, -12.712], [-4.518, 6.643, -12.713], [-4.439, -1.155, -12.607], [-8.31, 3.331, -12.63], [-2.564, 4.44, -12.639], [-3.477, 1.704, -12.668], [-0.601, 2.172, -12.673], [-1.622, -0.535, -12.689], [-6.328, 1.14, -12.524], [-7.35, -1.756, -12.521], [-1.664, 7.229, -12.526], [-1.891, 1.11, -10.633], [-5.802, 5.537, -10.612], [-4.364, 0.47, -10.594], [-1.197, 3.563, -10.609], [-2.098, 9.173, -10.603], [-5.554, -2.548, -10.586], [-6.573, 3.151, -10.563], [-3.339, 6.002, -10.554], [-6.605, -5.012, -10.581], [-3.891, 3.425, -10.593], [-2.785, -1.748, -10.605], [-7.681, 0.006, -10.636], [-3.896, 0.056, -8.282], [-1.859, 3.349, -8.294], [-9.629, 3.276, -8.312], [-5.761, -3.272, -8.296], [-5.817, 3.305, -8.275], [-3.801, 6.637, -8.27], [-1.915, 1.109, -7.535], [-7.692, 0.002, -8.262], [-3.822, -2.197, -7.481], [-7.718, 4.459, -7.483], [-3.839, 4.414, -7.472], [-7.671, -2.198, -7.434], [-5.8, 1.115, -7.426], [-1.91, 7.754, -7.434], [-7.693, -2.221, -5.104], [-1.923, 7.773, -5.104], [-5.77, 1.11, -5.104], [-7.693, 4.442, -5.104], [-1.923, 1.11, -5.104], [-3.846, 4.442, -5.104], [-3.846, -2.221, -5.104], [-5.77, -1.11, -4.318], [-7.693, 2.221, -4.318], [-3.846, 2.221, -4.318], [-5.77, 5.552, -4.318], [-7.693, -4.442, -4.318], [-1.923, 5.552, -4.318], [-1.923, -1.11, -4.318], [-5.77, -1.11, -1.963], [-7.693, 2.221, -1.963], [-3.846, 2.221, -1.963], [-5.77, 5.552, -1.963], [-7.693, -4.442, -1.963], [-1.923, 5.552, -1.963], [-1.923, -1.11, -1.963], [-3.846, 0.0, -1.178], [-5.77, 3.331, -1.178], [-1.923, 3.331, -1.178], [-3.846, 6.662, -1.178], [-5.77, -3.331, -1.178], [-7.693, 0.0, -1.178], [-1.923, 9.993, -1.178], [-3.846, 0.0, 1.178], [-5.77, 3.331, 1.178], [-1.923, 3.331, 1.178], [-3.846, 6.662, 1.178], [-5.77, -3.331, 1.178], [-7.693, 0.0, 1.178], [-1.923, 9.993, 1.178], [-1.923, 1.11, 1.963], [-3.846, 4.442, 1.963], [-7.693, -2.221, 1.963], [-1.923, 7.773, 1.963], [-3.846, -2.221, 1.963], [-5.77, 1.11, 1.963], [-7.693, 4.442, 1.963], [-1.923, 1.11, 4.318], [-3.846, 4.442, 4.318], [-7.693, -2.221, 4.318], [-1.923, 7.773, 4.318], [-3.846, -2.221, 4.318], [-5.77, 1.11, 4.318], [-7.693, 4.442, 4.318], [-7.693, -4.442, 5.104], [-1.923, 5.552, 5.104], [-5.77, -1.11, 5.104], [-7.693, 2.221, 5.104], [-1.923, -1.11, 5.104], [-3.846, 2.221, 5.104], [-5.77, 5.552, 5.104], [-3.871, 2.221, 7.443], [-5.756, -1.13, 7.442], [-1.91, -1.088, 7.442], [-7.687, -4.449, 7.463], [-5.778, 5.55, 7.465], [-7.687, 2.224, 7.467], [-3.845, 0.001, 8.233], [-1.935, 3.263, 8.279], [-3.892, 6.704, 8.267], [-7.629, 0.017, 8.277], [0.0, 0.015, 8.319], [-5.78, 3.319, 8.324], [-5.755, -3.335, 8.317], [-1.922, 5.547, 7.581], [-7.693, 4.448, 10.497], [-3.848, 0.006, 10.595], [-4.418, 4.771, 10.479], [-9.02, 1.452, 10.5], [-7.704, -2.874, 10.48], [-5.054, -3.072, 10.602], [-5.91, 2.57, 10.604], [-0.578, 0.486, 10.6], [-3.786, 7.411, 10.554], [-7.06, -0.41, 10.569], [-2.595, 2.983, 10.57], [-1.93, 5.56, 10.579], [-3.526, -1.732, 12.492], [-5.505, 0.588, 12.488], [-2.498, 1.119, 12.49], [-4.435, 3.305, 12.599], [-2.615, 8.848, 12.604], [-6.407, -2.165, 12.6], [-7.47, 2.784, 12.577], [-6.357, 5.483, 12.582], [-7.326, -4.914, 12.585], [-3.515, 6.047, 12.679], [-1.564, 3.932, 12.675], [-8.4, 0.012, 12.675], [-3.846, -0.004, 13.872], [-5.797, 2.223, 13.928], [-0.943, 0.571, 13.934], [-4.799, -2.795, 13.934], [-7.693, 4.447, 13.962], [-2.86, 2.749, 13.974], [-3.875, 7.759, 13.982], [-6.733, -0.522, 13.975], [-8.687, 1.674, 14.002], [-4.802, 4.959, 14.005], [-7.67, -3.307, 14.002], [-1.931, 5.55, 14.061], [-5.448, 0.563, 15.37], [-3.534, -1.667, 15.375], [-2.556, 1.103, 15.373], [-2.576, 8.884, 15.409], [-4.482, 3.316, 15.408], [-6.403, -2.21, 15.41], [-7.38, 2.775, 15.399], [-6.406, 5.545, 15.403], [-7.368, -4.989, 15.402], [-3.532, 6.101, 15.447], [-1.595, 3.883, 15.444], [-8.336, 0.007, 15.444], [-4.802, -2.774, 16.804], [-5.771, 2.213, 16.802], [-6.723, -0.551, 16.817], [-7.684, -3.327, 16.824], [-0.964, 0.559, 16.804], [-7.691, 4.441, 16.806], [-8.659, 1.668, 16.823], [-1.922, 5.551, 16.846], [-2.882, 2.766, 16.816], [-3.846, -0.0, 16.791], [-3.853, 7.775, 16.818], [-4.807, 4.986, 16.824], [-6.41, -2.217, 18.238], [-7.374, 2.774, 18.226], [-8.334, -0.001, 18.259], [-1.601, 3.887, 18.258], [-2.564, 1.108, 18.222], [-7.373, -4.996, 18.227], [-2.568, 8.881, 18.236], [-3.525, 6.106, 18.258], [-4.484, 3.327, 18.235], [-5.448, 0.555, 18.223], [-3.528, -1.664, 18.223], [-6.409, 5.551, 18.227], [-4.811, -2.772, 19.648], [-5.764, 2.222, 19.646], [-6.735, -0.553, 19.665], [-7.696, -3.324, 19.662], [-0.962, 0.548, 19.645], [-7.692, 4.44, 19.635], [-8.656, 1.655, 19.661], [-1.921, 5.55, 19.692], [-2.878, 2.78, 19.663], [-3.846, 0.001, 19.642], [-3.845, 7.765, 19.663], [-4.798, 4.996, 19.66]]}}, {"contact_face": "(0001)", "contact_strains_percent": [-0.2, -0.2], "area_angstrom2": 51.3, "formula": "C28Si62W35", "electron_barrier_eV": 0.73, "hole_barrier_eV": 0.39, "interface_energy_J_per_m2": 2.45, "k_mesh": [4, 4, 1], "largest_force_eV_per_angstrom": 0.068, "relaxation_settled": true, "thickest_mixed_layer_angstrom": 0.0, "contact_atoms": 63, "contact_atoms_over_3.6_angstrom_from_the_semiconductors": 35, "structure_from_the_learned_potential": {"lattice_angstrom": [[7.693, 0.0, 0.0], [-3.846, 6.662, 0.0], [1.655, -0.289, 36.399]], "species": ["W", "W", "W", "W", "W", "W", "W", "C", "C", "C", "C", "C", "C", "C", "W", "W", "W", "W", "W", "W", "W", "Si", "Si", "Si", "Si", "Si", "Si", "Si", "Si", "Si", "Si", "Si", "Si", "Si", "Si", "Si", "Si", "Si", "Si", "Si", "Si", "Si", "Si", "Si", "Si", "Si", "Si", "Si", "Si", "Si", "Si", "Si", "Si", "Si", "Si", "Si", "Si", "Si", "Si", "Si", "Si", "Si", "Si", "Si", "Si", "Si", "Si", "Si", "Si", "Si", "Si", "Si", "Si", "Si", "Si", "Si", "Si", "Si", "Si", "Si", "Si", "Si", "Si", "W", "W", "W", "W", "W", "W", "W", "C", "C", "C", "C", "C", "C", "C", "W", "W", "W", "W", "W", "W", "W", "C", "C", "C", "C", "C", "C", "C", "W", "W", "W", "W", "W", "W", "W", "C", "C", "C", "C", "C", "C", "C"], "cartesian_positions_angstrom": [[-1.933, 3.313, -15.351], [0.265, 1.409, -15.339], [3.011, 2.361, -15.339], [-1.384, 6.169, -15.338], [5.211, 0.454, -15.33], [0.816, 4.268, -15.329], [3.557, 5.217, -15.329], [4.661, 2.033, -13.933], [-0.275, 3.004, -13.932], [-2.494, 4.906, -13.931], [1.912, 1.093, -13.929], [6.862, 0.133, -13.906], [2.452, 3.952, -13.906], [0.27, 5.86, -13.904], [-1.933, 3.314, -12.541], [0.275, 1.41, -12.498], [3.005, 2.356, -12.499], [-1.388, 6.18, -12.492], [5.226, 0.48, -12.444], [0.792, 4.272, -12.44], [3.57, 5.196, -12.441], [1.918, 1.106, -10.536], [4.687, 2.169, -10.546], [-0.396, 2.965, -10.547], [-2.393, 4.81, -10.545], [7.012, 0.15, -10.536], [0.2, 5.993, -10.536], [2.397, 3.828, -10.536], [-1.907, 3.34, -8.471], [1.926, 1.11, -7.618], [0.04, 6.592, -8.258], [1.978, 3.399, -8.253], [3.768, 6.667, -8.259], [5.744, 1.15, -7.442], [3.9, 4.451, -7.438], [-0.005, 4.402, -7.436], [1.923, 1.11, -5.104], [0.0, 4.442, -5.104], [5.77, 1.11, -5.104], [3.846, 4.442, -5.104], [3.846, 2.221, -4.318], [1.923, 5.552, -4.318], [0.0, 2.221, -4.318], [-1.923, 5.552, -4.318], [3.846, 2.221, -1.963], [1.923, 5.552, -1.963], [0.0, 2.221, -1.963], [-1.923, 5.552, -1.963], [-1.923, 3.331, -1.178], [-3.846, 6.662, -1.178], [1.923, 3.331, -1.178], [0.0, 6.662, -1.178], [-1.923, 3.331, 1.178], [-3.846, 6.662, 1.178], [1.923, 3.331, 1.178], [0.0, 6.662, 1.178], [0.0, 4.442, 1.963], [1.923, 1.11, 1.963], [3.846, 4.442, 1.963], [5.77, 1.11, 1.963], [0.0, 4.442, 4.318], [1.923, 1.11, 4.318], [3.846, 4.442, 4.318], [5.77, 1.11, 4.318], [1.923, 5.552, 5.104], [3.846, 2.221, 5.104], [-1.923, 5.552, 5.104], [0.0, 2.221, 5.104], [-1.874, 5.506, 7.438], [3.85, 2.291, 7.437], [-0.073, 2.192, 7.437], [1.838, 3.253, 8.239], [-3.747, 6.63, 8.239], [3.811, 0.106, 8.243], [1.916, 5.551, 7.643], [5.762, 3.33, 8.479], [-0.763, 4.491, 10.518], [4.183, 3.773, 10.518], [6.177, 1.756, 10.52], [-3.196, 6.502, 10.536], [3.651, 0.662, 10.538], [1.454, 2.847, 10.538], [1.912, 5.56, 10.543], [1.917, 1.118, 12.398], [-0.283, 2.996, 12.472], [4.644, 2.087, 12.473], [-2.454, 4.935, 12.474], [0.274, 5.852, 12.5], [6.837, 0.174, 12.498], [2.487, 3.992, 12.5], [1.373, 2.698, 13.908], [3.558, 0.801, 13.909], [-3.024, 6.519, 13.908], [6.299, 1.758, 13.921], [-0.828, 4.591, 13.922], [4.128, 3.666, 13.922], [1.918, 5.56, 13.938], [1.919, 1.118, 15.321], [-0.279, 3.017, 15.333], [4.663, 2.071, 15.334], [-2.474, 4.927, 15.334], [0.268, 5.876, 15.338], [2.47, 3.971, 15.338], [6.866, 0.168, 15.338], [1.371, 2.704, 16.764], [4.118, 3.658, 16.769], [1.92, 5.56, 16.771], [3.566, 0.802, 16.764], [-0.828, 4.608, 16.768], [-3.024, 6.513, 16.765], [6.315, 1.753, 16.768], [2.47, 3.974, 18.2], [-2.477, 4.927, 18.2], [6.866, 0.167, 18.2], [4.667, 2.071, 18.198], [0.271, 5.878, 18.199], [1.92, 1.119, 18.195], [-0.278, 3.022, 18.197], [1.372, 2.707, 19.627], [4.118, 3.659, 19.634], [1.921, 5.562, 19.634], [3.568, 0.803, 19.627], [-0.829, 4.611, 19.628], [-3.025, 6.513, 19.633], [6.316, 1.753, 19.628]]}, "structure_relaxed_in_r2scan": {"lattice_angstrom": [[7.693, 0.0, 0.0], [-3.846, 6.662, 0.0], [1.709, -0.3, 36.7]], "species": ["W", "W", "W", "W", "W", "W", "W", "C", "C", "C", "C", "C", "C", "C", "W", "W", "W", "W", "W", "W", "W", "Si", "Si", "Si", "Si", "Si", "Si", "Si", "Si", "Si", "Si", "Si", "Si", "Si", "Si", "Si", "Si", "Si", "Si", "Si", "Si", "Si", "Si", "Si", "Si", "Si", "Si", "Si", "Si", "Si", "Si", "Si", "Si", "Si", "Si", "Si", "Si", "Si", "Si", "Si", "Si", "Si", "Si", "Si", "Si", "Si", "Si", "Si", "Si", "Si", "Si", "Si", "Si", "Si", "Si", "Si", "Si", "Si", "Si", "Si", "Si", "Si", "Si", "W", "W", "W", "W", "W", "W", "W", "C", "C", "C", "C", "C", "C", "C", "W", "W", "W", "W", "W", "W", "W", "C", "C", "C", "C", "C", "C", "C", "W", "W", "W", "W", "W", "W", "W", "C", "C", "C", "C", "C", "C", "C"], "cartesian_positions_angstrom": [[-1.979, 3.335, -15.551], [0.215, 1.426, -15.545], [2.964, 2.384, -15.548], [-1.433, 6.192, -15.55], [5.167, 0.476, -15.533], [0.762, 4.288, -15.532], [3.512, 5.232, -15.53], [4.618, 2.052, -14.115], [-0.315, 3.025, -14.113], [-2.526, 4.928, -14.104], [1.87, 1.126, -14.131], [6.825, 0.138, -14.076], [2.401, 3.98, -14.071], [0.231, 5.889, -14.08], [-1.977, 3.328, -12.75], [0.224, 1.418, -12.741], [2.972, 2.38, -12.736], [-1.443, 6.22, -12.758], [5.175, 0.489, -12.694], [0.708, 4.289, -12.671], [3.529, 5.197, -12.656], [1.911, 1.24, -10.672], [4.675, 2.215, -10.668], [-0.535, 2.885, -10.664], [-2.211, 4.846, -10.672], [7.501, 0.009, -10.572], [0.012, 6.355, -10.599], [2.201, 3.769, -10.661], [-1.904, 3.313, -8.498], [1.922, 1.112, -7.532], [0.001, 6.566, -8.228], [1.996, 3.383, -8.289], [3.77, 6.671, -8.207], [5.713, 1.148, -7.457], [3.924, 4.431, -7.453], [-0.01, 4.361, -7.454], [1.923, 1.11, -5.104], [0.0, 4.442, -5.104], [5.77, 1.11, -5.104], [3.846, 4.442, -5.104], [3.846, 2.221, -4.318], [1.923, 5.552, -4.318], [0.0, 2.221, -4.318], [-1.923, 5.552, -4.318], [3.846, 2.221, -1.963], [1.923, 5.552, -1.963], [0.0, 2.221, -1.963], [-1.923, 5.552, -1.963], [-1.923, 3.331, -1.178], [-3.846, 6.662, -1.178], [1.923, 3.331, -1.178], [0.0, 6.662, -1.178], [-1.923, 3.331, 1.178], [-3.846, 6.662, 1.178], [1.923, 3.331, 1.178], [0.0, 6.662, 1.178], [0.0, 4.442, 1.963], [1.923, 1.11, 1.963], [3.846, 4.442, 1.963], [5.77, 1.11, 1.963], [0.0, 4.442, 4.318], [1.923, 1.11, 4.318], [3.846, 4.442, 4.318], [5.77, 1.11, 4.318], [1.923, 5.552, 5.104], [3.846, 2.221, 5.104], [-1.923, 5.552, 5.104], [0.0, 2.221, 5.104], [-1.95, 5.516, 7.444], [3.877, 2.212, 7.446], [-0.026, 2.254, 7.447], [1.924, 3.266, 8.269], [-3.793, 6.702, 8.279], [3.774, 0.013, 8.265], [1.92, 5.556, 7.596], [5.757, 3.322, 8.44], [-0.656, 4.443, 10.542], [4.295, 3.884, 10.553], [6.018, 1.706, 10.54], [-3.276, 6.483, 10.613], [3.745, 0.529, 10.592], [1.481, 3.008, 10.602], [1.955, 5.62, 10.613], [1.926, 1.12, 12.554], [-0.282, 2.989, 12.646], [4.628, 2.108, 12.657], [-2.414, 4.945, 12.661], [0.296, 5.86, 12.708], [6.843, 0.186, 12.695], [2.499, 4.017, 12.693], [1.39, 2.708, 14.005], [3.574, 0.818, 14.021], [-3.002, 6.535, 14.015], [6.312, 1.778, 14.045], [-0.805, 4.6, 14.051], [4.15, 3.684, 14.045], [1.94, 5.576, 14.084], [1.926, 1.129, 15.464], [-0.271, 3.028, 15.484], [4.67, 2.082, 15.489], [-2.466, 4.939, 15.488], [0.278, 5.889, 15.498], [2.479, 3.985, 15.493], [6.874, 0.183, 15.497], [1.375, 2.711, 16.89], [4.122, 3.669, 16.894], [1.925, 5.57, 16.9], [3.57, 0.813, 16.891], [-0.824, 4.614, 16.894], [-3.017, 6.524, 16.891], [6.318, 1.764, 16.895], [2.476, 3.986, 18.326], [-2.47, 4.937, 18.326], [6.872, 0.179, 18.327], [4.672, 2.083, 18.323], [0.276, 5.888, 18.324], [1.925, 1.13, 18.317], [-0.273, 3.033, 18.321], [1.376, 2.717, 19.746], [4.12, 3.67, 19.751], [1.927, 5.571, 19.749], [3.57, 0.812, 19.743], [-0.828, 4.617, 19.746], [-3.022, 6.519, 19.749], [6.32, 1.759, 19.746]]}}], "notes_on_the_results": {"notes": ["the chemical potentials given are in the middle of the range that the two crystals allow; the search could add or remove atoms at those, as if from a reservoir, and the interface energy includes what that gained; had the two crystals been their only source, with pure elements left over, the same cells would give about 2.7 J/m², or less if those elements reacted in turn"]}, "run_times": ["structure search with the learned potential PET-MAD, 2 runs (125 to 216 atoms): 826 to 1,664 s each on 16 vCPUs (AMD EPYC).", "r²SCAN relaxation in our DFT code, 2 runs (125 to 216 atoms): 104 to 572 s each on 16 vCPUs (AMD EPYC).", "r²SCAN single point in our DFT code (216 atoms): 1,135 s on 16 vCPUs (AMD EPYC).", "r²SCAN single point in our DFT code (125 atoms): 57 s on 16 vCPUs (AMD EPYC)."]}